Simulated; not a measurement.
{"formula": "Co8O2(TeO6)(AsO4)2", "space_group": "P2_1/c", "property": "band gap", "method": {"name": "HSE06, without phonons or spin–orbit coupling, but for the values that name the coupling", "program": "dft", "known_error": "In our tests on 44 magnetic insulators of 3d metals, HSE06 missed the measured gap, mostly an edge of absorption, by 0.7 eV on average, and was usually too wide."}, "notes": ["That is with the moments along c, and is only an estimate, since a magnet's band edges may be other states in the two methods.", "Coordinates of k are in the reciprocal axes of the conventional cell.", "The remaining notes are on the crystal's structure and ground state.", "The crystal's structure is within 0.1 Å of space group Cmce.", "r²SCAN+U can choose the wrong magnetic order, or give one to a crystal that really has none.", "With a U, an order of the d orbitals can distort a crystal far more than it really does."], "values": {"band_gap_eV": 2.47, "gap_type": "direct", "valence_top_at": "Γ", "conduction_bottom_at": "Γ", "least_direct_gap_eV": 2.47, "band_gap_with_spin_orbit_eV": 2.47, "sizes_of_the_largest_moments_within_atomic_spheres_μB": {"Co": 2.62}}, "structure": {"cell": {"a": 12.238, "b": 8.494, "c": 6.033, "beta": 104.05}, "sites": [["Co", "4e", 0.1153, 0.1268, 0.555], ["Co", "4e", 0.1494, 0.7458, 0.3229], ["Co", "4e", 0.2721, 0.0272, 0.1353], ["Co", "4e", 0.3877, 0.7497, 0.9419], ["As", "4e", 0.3797, 0.1086, 0.6882], ["Te", "2a", 0, 0, 0], ["O", "4e", 0.0172, 0.7274, 0.5099], ["O", "4e", 0.1165, 0.0041, 0.8333], ["O", "4e", 0.1186, 0.0063, 0.2777], ["O", "4e", 0.2619, 0.7181, 0.6285], ["O", "4e", 0.2632, 0.23, 0.6297], ["O", "4e", 0.3717, 0.5054, 0.4127], ["O", "4e", 0.3729, 0.505, 0.9561], ["O", "4e", 0.4929, 0.2273, 0.7467]], "relaxed_in": "r²SCAN+U (U = 2.3 eV on Co)", "starting_structure": "a measured one from the Crystallography Open Database"}, "ground_state": {"method": "r²SCAN+U", "program": "dft", "energy_above_hull_meV_per_atom": 0, "band_gap_eV": 1.72, "band_gap_with_spin_orbit_eV": 1.72, "magnetic_order": "antiferromagnetic"}, "notes_on_the_results": {"notes": ["The valence bands are as high at the zone-boundary point k = (0.5, 0, 0), to within 0.01 eV.", "Spin–orbit coupling doesn't change the gap in r²SCAN+U on this structure, and so is taken not to change HSE06's.", "The remaining notes are on the crystal's structure and ground state.", "The crystal's relaxation began in space group Cmce with 54 atoms in the primitive cell, and didn't keep that symmetry."]}, "run_times": {"this_property": ["HSE06 single point with band energies (54 atoms, 12 k-points, bands at 6 k-points, spin-polarised): 5.2 min on 32 vCPUs (AMD EPYC)."]}}